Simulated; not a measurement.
{"reaction": "Ti(NH2)2(NMe2)2 → Ti(NH2)(NMe2)2 + NH2", "what": "Loss of NH2 from diamidobis(dimethylamido)titanium as a radical, in the gas", "ligands": {"NH2": "amido", "NMe2": "dimethylamido"}, "about": "Each species is calculated as one uncharged molecule in vacuum, in its lowest form found, whatever its form in a real solid, liquid or vapour. Molecules are chosen to fill series, and some have never been made.", "series": ["Loss of NH2 from M(NH2)2(NMe2)2 as a radical, in the gas", "Loss of X from Ti(NMe2)2X2 as a radical, in the gas", "Loss of NH2 from Ti(NH2)2Z2 as a radical, in the gas", "Loss of NH2 from Ti(NH2)ₙ(NMe2)₄₋ₙ as a radical, in the gas"], "method": {"program": "The DFT code, in Gaussian basis sets, with all electrons and scalar relativity (X2C).", "structures": "Shapes, conformers and spins were searched with the learned potential OrbMol-v2. The lowest few of each spin were then relaxed in PBE0-D3(BJ), which also gave the harmonic vibrations. That used x2c-TZVPPall on C and H, and the energies' basis on other atoms.", "energies": "Single points on those structures, each with a search for lower electronic states, in x2c-TZVPPall (quadruple zeta from K on) with added diffuse functions, and with no counterpoise correction. Open shells are unrestricted, and so is a singlet where that lowers it. Each species has the spin that is lowest in ωB97M-V, which is the main method. ωB97M(2) is a double hybrid. Its second-order term can fail badly for a partly filled d shell, above all in the first row.", "CCSD(T)": "On restricted Hartree–Fock orbitals, in x2c-TZVPPall, plus MP2's change on going to x2c-QZVPPall with added diffuse functions. Hf to Hg instead have cc-pwCVTZ-PP and cc-pwCVQZ-PP, with core potentials. The valence is correlated, with any shells just under it, and the rest is frozen. It isn't extrapolated to a complete basis.", "thermal_terms": "An ideal gas at 1 bar, of rigid rotors with PBE0-D3(BJ)'s unscaled harmonic vibrations. The entropy of modes under about 100 cm⁻¹ is damped by Grimme's formula. Only one conformer counts, so entropies and free energies of floppy molecules are rough. All the methods share these terms, and the spin–orbit shift.", "charges_and_bond_orders": "Intrinsic charges and spin populations come from the DFT code's own form of intrinsic atomic orbitals, and bond orders are Wiberg–Mayer indices in similar orbitals.", "spin_orbit_coupling": "Only degenerate radicals' first-order lowering is counted, from their PBE0 orbitals, or for a free atom from the DFT code's built-in PBE atom."}, "check_against_measurements": "This reaction counts as unchecked, as the check had too few cases like it. On 30 measured transition metals' bond enthalpies (nearly all to F, Cl or methyl, and none of them to Zr or Hf), ωB97M-V is off by a mean of 18 kJ/mol (4.8%), and passes the marks that were set beforehand.", "check_of_the_search": "Of 139 random reactions that were searched again, with 2.5 times the effort and other random starts, 0 of 263 species and 2 of 32 saddles came out over 4 kJ/mol lower. The largest fall in a barrier was 41 kJ/mol (13%). The reaction enthalpies moved by a mean of 0.1 kJ/mol (0.04%). That leaves out 1 whose repeat hadn't ended.", "products_less_reactants": {"enthalpy_at_298_K_kJ_per_mol": {"ωB97M-V": 358.6, "PBE0-D3(BJ)": 356.3, "r²SCAN-D4": 367.8, "ωB97M(2)": 376.4, "CCSD(T)": 379.4}, "agreement": "The 5 values agree on its sign. They span 23 kJ/mol, or 6% of ωB97M-V's.", "its_parts_kJ_per_mol": {"ωB97M-V electronic energy": 370.9, "spin–orbit shift": 0.0, "PBE0-D3(BJ) zero-point energy": -17.1, "heating to 298 K": 4.7}, "PBE0-D3(BJ)_entropy_at_298_K_J_per_mol_K": 165, "ωB97M-V_Gibbs_energy_at_1_bar_kJ_per_mol": {"298 K": 309, "500 K": 277, "700 K": 245}, "D3(BJ)_dispersion's_part_of_PBE0's_value_kJ_per_mol": 11.0}, "the_broken_bond_in_PBE0-D3(BJ)": {"ligand": "NH2", "distances_Å": {"Ti–N": 1.913}, "bond_order": 0.97, "relaxed_force_constant_N_per_m": 298, "ligand's_intrinsic_charge_e": -0.4, "ligand's_Bader_charge_e": -0.58, "electronic_energy_to_part_the_unrelaxed_fragments_kJ_per_mol": 407, "their_relaxation_afterwards_kJ_per_mol": {"the rest": -36, "the ligand": -3}}, "ceilings_on_the_rate": {"method": "A rough ceiling, as no path was searched: the equilibrium constant, times the rate at which the two products would rejoin if every collision of hard spheres 5 Å across did so, and at most kT/h. A barrier to rejoining, a change of spin or the need to line up makes the real rate lower, perhaps by powers of ten. It's the forward rate alone, in the high-pressure limit, so a small molecule at a reactor's pressure can be far slower, and a surface far faster. The rates aren't checked against measurements, and an error of 10 kJ/mol changes one 8-fold at 300 °C. The methods share their entropies, whose error can be tenfold too, and isn't in the spread.", "200 °C": {"log10_of_the_rate_per_s": {"ωB97M-V": -21.0, "PBE0-D3(BJ)": -20.8, "r²SCAN-D4": -22.0, "ωB97M(2)": -23.0, "CCSD(T)": -23.3}, "spread_across_methods_in_powers_of_ten": 2.5, "in_ωB97M-V": {"set_by": "the products' parting", "ΔH_kJ_per_mol": 357, "log10_of_the_prefactor_of_exp(−ΔH/RT)_per_s": 18.4}}, "300 °C": {"log10_of_the_rate_per_s": {"ωB97M-V": -14.2, "PBE0-D3(BJ)": -14.0, "r²SCAN-D4": -15.0, "ωB97M(2)": -15.8, "CCSD(T)": -16.1}, "spread_across_methods_in_powers_of_ten": 2.1, "in_ωB97M-V": {"set_by": "the products' parting", "ΔH_kJ_per_mol": 356, "log10_of_the_prefactor_of_exp(−ΔH/RT)_per_s": 18.3}}, "400 °C": {"log10_of_the_rate_per_s": {"ωB97M-V": -9.4, "PBE0-D3(BJ)": -9.2, "r²SCAN-D4": -10.1, "ωB97M(2)": -10.8, "CCSD(T)": -11.0}, "spread_across_methods_in_powers_of_ten": 1.8, "in_ωB97M-V": {"set_by": "the products' parting", "ΔH_kJ_per_mol": 355, "log10_of_the_prefactor_of_exp(−ΔH/RT)_per_s": 18.1}}}, "species": [{"species": "Ti(NH2)2(NMe2)2", "name": "diamidobis(dimethylamido)titanium", "formula": "C4H16N4Ti", "spin": "singlet", "starts_relaxed": {"by the learned potential": 32, "by DFT, until clearly higher": 3}, "in_PBE0-D3(BJ)": {"bonds_to_the_centre": [{"ligand": "NH2", "count": 2, "distances_Å": {"Ti–N": 1.905}, "bond_order": 1.02, "relaxed_force_constant_N_per_m": 305, "ligand's_intrinsic_charge_e": -0.37}, {"ligand": "NMe2", "count": 2, "distances_Å": {"Ti–N": 1.882}, "bond_order": 1.02, "relaxed_force_constant_N_per_m": 321, "ligand's_intrinsic_charge_e": -0.28}], "angles_degrees": {"N–Ti–N": [107, 108, 109, 110, 113]}, "centre's_charge_e": {"intrinsic": 1.36, "Bader": 2.15}, "dipole_moment_D": 0.41, "highest_filled_level_eV": -6.05, "orbital_gap_eV": 5.61, "zero_point_energy_kJ_per_mol": 558.6, "entropy_at_298_K_J_per_mol_K": 506, "strongest_harmonic_infrared_bands_[cm⁻¹,km/mol]": [[676, 174], [693, 185], [991, 221], [2970, 335], [3008, 177]], "atoms_Å": "Ti 0.000 0.000 0.000; N -0.289 0.839 -1.685; H -0.217 0.378 -2.580; H -0.714 1.747 -1.807; N -1.206 0.707 1.305; H -0.942 1.369 2.021; H -2.173 0.449 1.441; C 2.835 1.084 -0.057; N 1.760 0.357 0.562; C 2.104 -0.184 1.854; H 3.714 0.443 -0.212; H 3.158 1.930 0.566; H 2.517 1.471 -1.024; H 1.256 -0.723 2.289; H 2.389 0.607 2.562; H 2.945 -0.888 1.788; C 0.716 -2.950 -0.127; N -0.210 -1.861 -0.260; C -1.549 -2.288 -0.575; H 0.787 -3.532 -1.057; H 0.414 -3.648 0.668; H 1.713 -2.577 0.110; H -2.214 -1.426 -0.698; H -1.582 -2.855 -1.516; H -1.975 -2.924 0.214"}}, {"species": "Ti(NH2)(NMe2)2", "name": "amidobis(dimethylamido)titanium", "formula": "C4H14N3Ti", "spin": "doublet", "⟨S²⟩_in_ωB97M-V": 0.754, "starts_relaxed": {"by the learned potential": 32, "by DFT, until clearly higher": 1}, "in_PBE0-D3(BJ)": {"bonds_to_the_centre": [{"ligand": "NH2", "count": 1, "distances_Å": {"Ti–N": 1.919}, "bond_order": 0.99, "relaxed_force_constant_N_per_m": 293, "ligand's_intrinsic_charge_e": -0.42}, {"ligand": "NMe2", "count": 2, "distances_Å": {"Ti–N": 1.904}, "bond_order": 0.97, "relaxed_force_constant_N_per_m": 304, "ligand's_intrinsic_charge_e": -0.36}], "angles_degrees": {"N–Ti–N": [119, 122]}, "centre's_charge_e": {"intrinsic": 1.14, "Bader": 1.75}, "centre's_intrinsic_spin_population": 1.11, "dipole_moment_D": 0.15, "highest_filled_level_eV": -4.66, "orbital_gap_eV": 4.01, "zero_point_energy_kJ_per_mol": 491.1, "entropy_at_298_K_J_per_mol_K": 476, "strongest_harmonic_infrared_bands_[cm⁻¹,km/mol]": [[614, 142], [673, 164], [991, 298], [2971, 472], [3008, 174]], "atoms_Å": "Ti 0.000 0.000 0.000; N -0.559 1.475 -1.093; H 0.046 2.095 -1.614; H -1.512 1.774 -1.248; C -1.122 -1.968 1.983; N -1.317 -1.031 0.910; C -2.704 -0.893 0.543; H -0.069 -2.027 2.266; H -1.684 -1.672 2.881; H -1.454 -2.980 1.709; H -3.314 -0.528 1.382; H -3.133 -1.850 0.212; H -2.822 -0.186 -0.283; C 2.472 -1.577 0.678; N 1.858 -0.387 0.156; C 2.826 0.582 -0.293; H 1.719 -2.309 0.975; H 3.115 -2.059 -0.073; H 3.099 -1.364 1.556; H 2.333 1.481 -0.675; H 3.491 0.900 0.522; H 3.458 0.184 -1.100"}}, {"species": "NH2", "name": "aminyl radical", "formula": "H2N", "smiles": "[NH2]", "spin": "doublet", "⟨S²⟩_in_ωB97M-V": 0.753}], "run_times": ["search over shapes, conformers and spins, with the learned potential OrbMol-v2, 3 runs (3 to 25 atoms): 13 to 235 s each on 4 vCPUs (AMD EPYC).", "PBE0-D3(BJ) relaxations and vibrations, in the DFT code, 2 runs (22 to 25 atoms): 512 to 633 s each on 8 vCPUs (AMD EPYC).", "single points in four functionals, with PBE0's charges and bond orders, in the DFT code, 2 runs (22 to 25 atoms): 184 to 398 s each on 8 vCPUs (AMD EPYC).", "PBE0-D3(BJ) relaxations and vibrations, in the DFT code (3 atoms): 11 s on 4 vCPUs (AMD EPYC).", "single points in four functionals, with PBE0's charges and bond orders, in the DFT code (3 atoms): 13 s on 4 vCPUs (AMD EPYC).", "CCSD(T) in a triple-zeta basis, and MP2 in a quadruple-zeta one, in the DFT code, 2 runs (22 to 25 atoms): 32 to 73 s each on one H200.", "CCSD(T) in a triple-zeta basis, and MP2 in a quadruple-zeta one, in the DFT code (3 atoms): 6 s on 4 vCPUs (AMD EPYC).", "PBE0-D3(BJ) single points of the two unrelaxed fragments, in the DFT code (22 atoms): 19 s on 8 vCPUs (AMD EPYC)."]}